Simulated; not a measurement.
{"formula": "K2HgSnSe4", "space_group": "I-42m", "property": "large polarons", "method": {"name": "r²SCAN+rVV10, by Fröhlich's model and Feynman's solution of it, from the band masses, the Born charges and the vibrations at Γ, with the response to a field in r²SCAN", "program": "dft", "known_error": "In our tests on six simple semiconductors and halides, the electrons' coupling lay within 20% of the value that follows from measurements in five (listed by Devreese, arXiv:cond-mat/0004497) and was half of it in CuCl (whose measured phonon we took from memory), and holes, edges of d or f bands and compounds of Pb, Bi or Po weren't tested."}, "notes": ["Spin–orbit coupling is left out. Where an edge is made of the levels of Hg or Sn or Se, other than s levels, it can change that carrier's mass severalfold, and the other values change with the mass.", "Masses are in electron masses, at the polar phonons' energy from each band edge, and α is the Fröhlich coupling. The model leaves out short-range forces, which can trap a carrier whatever its α.", "Here k is in the reciprocal vectors of the cell that is given.", "The remaining notes are on the crystal's structure and ground state.", "The gap in r²SCAN+rVV10 is typically 20 to 30% too narrow, by our tests."], "values": {"electron_frohlich_coupling": null, "electron_polaron_binding_meV": null, "electron_polaron_mass_m_e": null, "hole_frohlich_coupling": 2.07, "hole_polaron_binding_meV": 42, "hole_polaron_mass_m_e": 1.5, "mean_longitudinal_polar_phonon_meV": 19}, "structure": {"cell": {"a": 8.007, "c": 6.994}, "sites": [["K", "4c", 0, 0.5, 0], ["Hg", "2a", 0, 0, 0], ["Sn", "2b", 0, 0, 0.5], ["Se", "8i", 0.1743, 0.1743, 0.2685]], "relaxed_in": "r²SCAN+rVV10", "starting_structure": "a measured one from the Crystallography Open Database"}, "ground_state": {"method": "r²SCAN+rVV10", "program": "dft", "energy_above_hull_meV_per_atom": 0, "magnetic_order": "none"}, "notes_on_the_results": {"notes": ["ε∞ is 5.95 and ε₀ is 10.5, and 1/ε∞ − 1/ε₀, as a mean over directions, is 0.0743. The longitudinal polar modes that screen most lie between 10 and 31 meV.", "Electrons, at a point near k = (0, 0, 0.51): the conductivity mass is 0.40, and α uses ⟨√m⟩² = 0.45. Summed over the polar modes, α is 1.40, and with a mean phonon of 19 meV the length √(ħ/2mω) is 21.1 Å. The polaron is bound by 27.3 meV, and its mass is 0.53. By direction and band, the masses run from about 0.21 to 0.74 or more, so one mass stands for them only roughly. None of these numbers for the electrons counts as a value, since in r²SCAN+rVV10 another valley at Γ, or a flat stretch of the band, lies within 0.05 eV of their edge, and the model leaves that out.", "Holes, at a point near k = (0.18, 0.18, 0): the conductivity mass is 0.96, and α uses ⟨√m⟩² = 1.1. Summed over the polar modes, α is 2.07, and with a mean phonon of 20 meV the length √(ħ/2mω) is 13.5 Å. The polaron is bound by 41.6 meV, and its mass is 1.5. With the band's anisotropy, the coupling is taken to add to the polaron's mass as α = 2.41 would in a round band. By direction and band, the masses run from about 0.52 to 2.1 or more, so one mass stands for them only roughly. Another valley at a point near k = (0.13, 0.13, 0.75), 0.12 eV further from the gap, is left out."]}, "run_times": {"this_property": ["r²SCAN+rVV10 finite-difference Γ-point phonons with their ground state (8 atoms, 4×4×4 k-mesh): 25 s on 16 vCPUs (AMD EPYC).", "r²SCAN DFPT permittivity and Born charges with their ground state (8 atoms, 4×4×4 k-mesh, further k-points of its own for the field's response): 21 s on 4 vCPUs (Intel Xeon 6975P-C).", "r²SCAN+rVV10 single point with band energies, 7 runs (8 atoms, 45 k-points): from 7 s (bands at 6 k-points) to 19 s (bands at 49 k-points) on 4 vCPUs (AMD EPYC), summing to 76 s.", "r²SCAN+rVV10 single point with band energies (8 atoms, 45 k-points, bands at 92 k-points): 11 s on 16 vCPUs (AMD EPYC).", "Together these used 16 vCPU-minutes."]}}